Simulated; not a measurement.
{"formula": "CaSn(SO4)3", "space_group": "R3c", "property": "refractive index and optical absorption", "method": {"name": "r²SCAN by independent particles, moved to HSE06's gap, without excitons, local fields, phonons or spin–orbit coupling", "program": "dft", "known_error": "In our tests on 54 crystals with direct gaps over 1.2 eV, it missed the refractive index measured below the gap by 3% on average, while Abbe numbers were about a quarter too high, and absorption near the edge was often only half the measured."}, "notes": ["The remaining notes are on the crystal's structure and ground state.", "The gap in r²SCAN is typically 20 to 30% too narrow, by our tests."], "caution": "The crystal's structure or ground state is in some doubt; see the notes after the results.", "structure": {"cell": {"a": 8.771, "c": 23.347}, "sites": [["Ca", "6a", 0, 0, -0.0019], ["Sn", "6a", 0, 0, 0.2083], ["S", "18b", 0.0803, 0.3644, 0.2786], ["O", "18b", 0.101, 0.2096, 0.2628], ["O", "18b", 0.0703, 0.4294, 0.6322], ["O", "18b", 0.1308, 0.4866, 0.2315], ["O", "18b", 0.2111, 0.4408, 0.3277]], "relaxed_in": "r²SCAN", "starting_structure": "a calculated one from the Materials Project"}, "values": {"refractive_index_at_long_wavelengths": 1.56, "electronic_permittivity": 2.42, "refractive_index_at_589_nm": 1.57, "birefringence_at_long_wavelengths": 0.0, "birefringence_at_589_nm": 0.0, "abbe_number": 63, "onset_of_direct_absorption_at_1_per_μm_eV": 5.39, "onset_above_band_gap_eV": 0.7, "onset_of_direct_absorption_at_10_per_μm_eV": 7.56, "direct_absorption_at_589_nm_per_μm": 0, "efficiency_of_an_ideal_solar_cell_0.5_μm_thick_by_direct_absorption_percent": 0.0}, "ground_state": {"method": "r²SCAN", "program": "dft", "energy_above_hull_meV_per_atom": 0, "magnetic_order": "none"}, "notes_on_the_results": {"notes": ["Every transition is moved up by 1.16 eV, which makes the least direct gap 4.69 eV, as in HSE06. That is also its band gap.", "The transition across r²SCAN's least direct gap, at Γ, is weak: its Kane energy 2|p|²/m is 0.02 eV, as a mean over polarisations (0.03 across c and 0.00 along c). That is summed over the 2 transitions within about 0.03 eV of the lowest. The first transition at that point whose mean Kane energy is 1 eV or more lies 2.04 eV higher.", "Direct absorption that is under 1 per μm, but can still matter in a thick piece, begins at the least direct gap of 4.69 eV.", "Some polarisation reaches 1 per μm at 5.18 eV, and at 5.51 eV all of them do, a spread of 0.33 eV. By axis, it is first reached at 5.51 eV across c and 5.18 eV along c.", "The onsets share the error of HSE06's gap. In our tests on crystals other than halides to which it gave 4 to 6 eV, HSE06 missed 14 measured band gaps by 0.4 eV on average, nearly always too narrow, and 28 edges of absorption by as much, either way.", "The remaining notes are on the crystal's structure and ground state.", "The crystal's relaxation moved far from the starting structure."]}, "run_times": {"this_property": ["HSE06 single point with band energies (34 atoms, 16 k-points, bands at 2 k-points): 54 s on 16 vCPUs (AMD EPYC).", "r²SCAN single point with independent-particle optics, 2 runs (34 atoms, 50 k-points): 50 s (1 k-point for the optics, 71 empty bands) and 16 min (118 empty bands, k·p interpolation between the k-points) on 4 vCPUs (AMD EPYC).", "Together these used 81 vCPU-minutes."]}}